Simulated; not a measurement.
{"formula": "MgTi2(PO4)3", "space_group": "R-3c", "property": "a calculation that gave no result", "of": {"calculation": "magnetocrystalline anisotropy", "settings": {"functional": "r2SCAN", "self-consistent": false}}, "method": {"name": "magnetocrystalline anisotropy, for the crystal as relaxed in r²SCAN+U (U = 1.4 eV on Ti)", "program": "dft"}, "notes": ["The remaining notes are on the crystal's structure and ground state.", "r²SCAN+U can choose the wrong magnetic order, or give one to a crystal that really has none.", "A U can give moments to a compound with one d electron that really has none, as it does the metal SrVO₃, and VO₂, whose ions really pair."], "caution": "The crystal's structure or ground state is in some doubt; see the notes after the results.", "structure": {"cell": {"a": 8.599, "c": 20.505}, "sites": [["Mg", "6b", 0, 0, 0], ["Ti", "12c", 0, 0, 0.144], ["P", "18e", 0.2962, 0, 0.25], ["O", "36f", 0.0086, 0.1984, 0.3107], ["O", "36f", 0.0165, 0.1828, 0.9252]], "relaxed_in": "r²SCAN+U (U = 1.4 eV on Ti)", "starting_structure": "a calculated one from the Materials Project"}, "ground_state": {"method": "r²SCAN+U", "program": "dft", "energy_above_hull_meV_per_atom": 11, "magnetic_order": "ferromagnetic", "kind_of_order_is_decided_in_this_method": false}, "notes_on_the_results": {"notes": ["The anisotropy is not settled, since the spins' response to spin–orbit coupling could not be solved in second variation. Self-consistent runs, which don't need that response, weren't made.", "The remaining notes are on the crystal's structure and ground state.", "The magnetic order is undecided, since the lowest states are too close to rank with confidence.", "The gap depends on the order: in r²SCAN+U and on the same k-points, another state, with opposed spins and no net moment, has a gap that is 0.05 eV wider."]}, "run_times": {"this_calculation": ["r²SCAN single point with force-theorem magnetic anisotropy, stopped by an error (36 atoms, 50 k-points, spin-polarised): 74 s on 16 vCPUs (AMD EPYC).", "r²SCAN single point (36 atoms, 50 k-points, spin-polarised): 28 s on 16 vCPUs (AMD EPYC).", "pymatgen, Ewald sums of magnetic dipoles: 1 s on 4 vCPUs (Intel Xeon).", "Together these used 27 vCPU-minutes."]}}